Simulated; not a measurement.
{"formula": "Tb", "space_group": "P6_3/mmc", "property": "relaxed structure and ground state", "method": {"name": "vdW-DF3-opt2", "program": "VASP 6.6.1", "in_general": "The crystal is relaxed with density functional theory in VASP, a plane-wave PAW code, using vdW-DF3-opt2, a nonlocal van der Waals functional, with spin. DFT starts from a learned potential's guess (PET-MAD or PET-OMat) where that lies near the starting structure, and from the starting structure too where the guess goes far. A few collinear magnetic orders are tried wherever a moment survives, and the relaxation keeps the starting symmetry unless such an order lowers it. All this is at 0 K, for perfectly ordered crystals, without zero-point energy, spin–orbit coupling or a Hubbard U. VASP gives the energies, forces and stresses, and our own optimiser moves the atoms and the cell, with the stress corrected for the finite cutoff.", "caveats": ["Holding 4f in the core can leave false steps in formation energy against La and Lu, which keep it in the valence. We haven't measured them in vdW-DF3-opt2. A frozen 4f shell overstates the lanthanides' contraction. In our r²SCAN tests against measured cells, insulators' volumes were typically 2% too large with Pr or Nd and 1 to 2% too small with Dy to Tm, against 0.5% too large with Y, La or Lu.", "Our PAW files hold the 4f electrons of Tb in the core, as those of a trivalent ion, so its 4f moments and levels are left out unless a method treats that shell by name."]}, "notes": ["Tb is calculated as trivalent, with its 4f electrons held in the core, so their moment and levels are left out.", "Holding 4f in the core can leave false steps in formation energy against La and Lu, which keep it in the valence. We haven't measured them in vdW-DF3-opt2. A frozen 4f shell overstates the lanthanides' contraction. In our r²SCAN tests against measured cells, insulators' volumes were typically 2% too large with Pr or Nd and 1 to 2% too small with Dy to Tm, against 0.5% too large with Y, La or Lu."], "values": {"volume_Å3_per_atom": 30.74, "density_g_per_cm3": 8.59, "formation_energy_eV_per_atom": 0.0, "band_gap_eV": 0.0, "magnetic_order_without_4f_moments": "none"}, "structure": {"cell": {"a": 3.562, "c": 5.593}, "sites": [["Tb", "2c", "1/3", "2/3", 0.25]], "relaxed_in": "vdW-DF3-opt2", "starting_structure": "a measured one from the Crystallography Open Database", "before_relaxation": {"space_group": "P6_3/mmc", "cell": {"a": 3.601, "c": 5.694}, "sites": [["Tb", "2c", "1/3", "2/3", 0.25]]}}, "measured": ["Measured at an unlisted temperature: a = 3.601 Å and c = 5.694 Å (Spedding et al., Acta Crystallographica, 1956; COD 9010992). The relaxed volume is 3.9% smaller."], "notes_on_the_results": {"notes": ["Relaxed Tb: space group P6_3/mmc, 2 atoms in the primitive cell, 30.74 Å³ per atom, 8.59 g/cm³", "Neighbours: Tb has 12 Tb (6 at 3.47 and 6 at 3.56 Å) [anticuboctahedron].", "Formation energy: 0.000 eV per atom, from hcp Tb (space group P6_3/mmc).", "Magnetism: no moments. No lower state came from starting with parallel or opposed spins. Tb's 4f moment is left out, since its 4f electrons are held in the core.", "Band gap (vdW-DF3-opt2): none, so it is a metal. The density of states at the Fermi level, averaged over about 0.1 eV, is 1.81 per eV per atom."]}, "run_times": {"this_calculation": ["VASP, vdW-DF3-opt2 single point, 7 runs (light settings): from 10 s (2 atoms, 756 k-points) to 58 s (4 atoms, 378 k-points, spin-polarised) on 16 vCPUs, summing to 3.3 min.", "The learned potential PET-OMat, finite-difference Hessian to precondition DFT's relaxation, 2 runs (2 atoms): 12 to 14 s each on 4 vCPUs (Intel Xeon).", "VASP, vdW-DF3-opt2 relaxation, 2 runs (2 atoms): 61 s (2,250 k-points, 3 steps) and 81 s (847 k-points, 4 steps) on 16 vCPUs (AMD EPYC).", "VASP, vdW-DF3-opt2 single point with band energies (2 atoms, 847 k-points, bands at 174 k-points): 26 s on 16 vCPUs (Intel Xeon).", "Together these used 99 vCPU-minutes."]}}